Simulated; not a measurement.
{"formula": "YAgSnCl6", "space_group": "P-31c", "property": "electric field gradients and quadrupole couplings", "method": {"name": "r²SCAN+rVV10", "program": "dft", "known_error": "In our tests on 74 crystals, 83 quadrupole couplings of various elements lay typically 10% from the measured ones, and within 25% four times in five, though small ones can be far off."}, "notes": ["The gradients are for atoms at rest. Vzz is the tensor's principal value of largest size. A coupling is the size of eQVzz/h, for the isotope's tabulated quadrupole moment Q (Stone, IAEA, INDC(NDS)-0833, 2021).", "Spin–orbit coupling is left out, which can move the gradients at and beside Sn. In our tests it moved some heavy elements' by next to nothing, and Bi's in Bi₂Se₃ by over half.", "The remaining notes are on the crystal's structure and ground state.", "r²SCAN+rVV10 puts Cu's and Ag's filled d levels too high, so such a compound's gap is typically 1 to 2 eV too narrow, and can close."], "caution": "Some of these results are doubtful; see the notes after them.", "structure": {"cell": {"a": 6.776, "c": 12.376}, "sites": [["Ag", "2c", "1/3", "2/3", 0.25], ["Y", "2d", "2/3", "1/3", 0.25], ["Sn", "2b", 0, 0, 0], ["Cl", "12i", 0.0096, 0.3526, 0.627]], "relaxed_in": "r²SCAN+rVV10", "starting_structure": "a calculated one from the Alexandria database"}, "values": {"sites": {"Ag": {"Vzz_1e21_V_per_m2": 0.155, "asymmetry": 0.0}, "Y": {"Vzz_1e21_V_per_m2": -0.186, "asymmetry": 0.0}, "Sn": {"Vzz_1e21_V_per_m2": 0.45, "asymmetry": 0.0}, "Cl": {"Vzz_1e21_V_per_m2": 6.83, "asymmetry": 0.94, "Vzz_axis": "towards a neighbouring Sn", "isotope": "35Cl", "quadrupole_coupling_size_MHz": 13.5, "highest_NQR_line_MHz": 7.66}}}, "ground_state": {"method": "r²SCAN+rVV10", "program": "dft", "energy_above_hull_meV_per_atom": 37, "magnetic_order": "none"}, "notes_on_the_results": {"notes": ["By Löwdin's projections, Cl's p orbital along the axis of Vzz holds 1.74 electrons, and the two across it 1.88 each on average. These counts move charge from anions to cations, so they compare only between sites with like neighbours, and to about 0.03 electron. In our tests an imbalance of under 0.2 electron followed the gradient poorly.", "Where the asymmetry is near 1, Vzz's sign and axis say little."]}, "run_times": {"this_property": ["r²SCAN+rVV10 single point with electric field gradients (18 atoms, 75 k-points): 25 s on 4 vCPUs (Intel Xeon).", "r²SCAN+rVV10 single point (18 atoms, 75 k-points): 36 s on 4 vCPUs (Intel Xeon).", "Together these used 4.1 vCPU-minutes."]}}